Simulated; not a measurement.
{"formula": "InSiTe3", "space_group": "P-31m", "property": "Seebeck coefficient against doping and temperature", "of": {"carriers": "electrons"}, "method": {"name": "Boltzmann equation at a constant relaxation time, on HSE06's bands with spin–orbit coupling, as our own script fitted them to its levels and r²SCAN's", "program": "The DFT code and BoltzTraP2 26.3.1", "known_error": "In our tests on 16 doped crystals with gaps under 1 eV in r²SCAN, it missed 66 measured coefficients by 20 μV/K in the median, and nine in ten by under 70."}, "notes": ["BoltzTraP2 interpolated the bands from 242 k-points that symmetry leaves distinct, and misses further points near the edges by about 2 meV.", "Each mass is that of one parabolic band with as many electrons and the same conductivity or Seebeck coefficient. Those are of the electrons alone, and count the undoped crystal's own among them.", "The values without an axis are for grains of all orientations side by side.", "While one sign of carrier conducts, the coefficient depends on how the relaxation time changes with energy, and not on its length. The second set of values has scattering in proportion to the density of states, which in doped crystals missed measurements by more, nearly always falling short, and sometimes had the wrong sign.", "The highest power factor is sought among the dopings of 10¹⁷ to 10²¹ per cm³ that give the coefficient the carriers' own sign, and leave the Fermi level within 0.5 eV of the gap.", "Doping only moves the Fermi level in the static crystal's bands, which is crude at 10²¹ per cm³. Phonon drag and polarons are left out, and whether the crystal can be so doped or so heated isn't calculated.", "The remaining notes are on the crystal's structure and ground state.", "Without spin–orbit coupling, a narrow gap in r²SCAN+rVV10 of a compound of Sb, Te, Hg or Tl can be too wide as well as too narrow.", "With spin–orbit coupling a gap in r²SCAN+rVV10 is usually too narrow, so it needn't be nearer the real one than the gap without."], "caution": "Some of these results are doubtful; see the notes after them.", "values": {"net_doping_per_cm3": [1e+18, 1e+19, 1e+20, 1e+21], "seebeck_coefficient_microvolt_per_K": {"300 K": [-473, -277, -102, -31], "600 K": [-561, -364, -180, -60], "900 K": [-437, -420, -233, -84]}, "seebeck_coefficient_with_scattering_by_density_of_states_microvolt_per_K": {"300 K": [-443, -250, -73, -4], "600 K": [-515, -318, -128, -10], "900 K": [-350, -359, -170, -23]}, "seebeck_coefficient_by_axis_microvolt_per_K": {"a": {"300 K": [-471, -275, -105, -33], "600 K": [-565, -369, -186, -63], "900 K": [-404, -426, -240, -89]}, "c": {"300 K": [-478, -280, -97, -27], "600 K": [-555, -358, -170, -52], "900 K": [-499, -410, -221, -73]}}, "conductivity_over_relaxation_time_1e18_per_ohm_m_s": {"300 K": [0.077, 0.76, 7.1, 59], "600 K": [0.071, 0.71, 6.8, 56], "900 K": [0.096, 0.66, 6.4, 52]}, "conductivity_over_relaxation_time_by_axis_1e18_per_ohm_m_s": {"a": {"300 K": [0.071, 0.7, 6.4, 61], "600 K": [0.066, 0.66, 6.4, 58], "900 K": [0.094, 0.63, 6.2, 53]}, "c": {"300 K": [0.089, 0.89, 8.4, 57], "600 K": [0.082, 0.81, 7.7, 53], "900 K": [0.099, 0.73, 6.9, 49]}}, "undoped_seebeck_coefficient_microvolt_per_K": {"600 K": -75, "900 K": -139}, "undoped_seebeck_coefficient_with_scattering_by_density_of_states_microvolt_per_K": {"600 K": 212, "900 K": -57}, "undoped_seebeck_coefficient_by_axis_microvolt_per_K": {"a": {"600 K": 77, "900 K": -64}, "c": {"600 K": -506, "900 K": -318}}, "undoped_conductivity_over_relaxation_time_1e18_per_ohm_m_s": {"600 K": 0.0023, "900 K": 0.064}, "undoped_conductivity_over_relaxation_time_by_axis_1e18_per_ohm_m_s": {"a": {"600 K": 0.0025, "900 K": 0.067}, "c": {"600 K": 0.0018, "900 K": 0.056}}, "undoped_carriers_of_each_sign_per_cm3": {"600 K": 1.7e+16, "900 K": 5.9e+17}, "fermi_level_above_the_conduction_band_bottom_eV": {"300 K": [-0.08, -0.02, 0.08, 0.35], "600 K": [-0.22, -0.1, 0.05, 0.34], "900 K": [-0.36, -0.19, 0.0, 0.32]}, "conductivity_mass_in_electron_masses": {"300 K": [0.37, 0.37, 0.4, 0.48], "600 K": [0.4, 0.4, 0.41, 0.5], "900 K": [0.42, 0.43, 0.44, 0.55]}, "seebeck_mass_in_electron_masses": {"300 K": [0.86, 0.85, 0.79, 1.0], "600 K": [0.85, 0.85, 0.87, 1.0], "900 K": [0.89, 0.9, 0.92, 0.98]}, "highest_power_factor_over_relaxation_time_1e10_W_per_m_K2_s": {"300 K": 8.0, "600 K": 26, "900 K": 45}, "doping_at_that_power_factor_per_cm3": {"300 K": 4e+19, "600 K": 4e+20, "900 K": 4e+20}, "seebeck_coefficient_at_that_power_factor_microvolt_per_K": {"300 K": -156, "600 K": -102, "900 K": -137}, "gap_of_these_bands_eV": 0.81}, "structure": {"cell": {"a": 7.077, "c": 7.213}, "sites": [["In", "2c", "1/3", "2/3", 0], ["Si", "2e", 0, 0, 0.1602], ["Te", "6k", 0.3388, 0, 0.2626]], "relaxed_in": "r²SCAN+rVV10", "starting_structure": "a calculated one from the Materials Project"}, "ground_state": {"method": "r²SCAN+rVV10", "program": "dft", "energy_above_hull_meV_per_atom": 0, "magnetic_order": "none"}, "notes_on_the_results": {"notes": ["The bands are r²SCAN's, corrected by a fit to HSE06's own levels at 37 k-points. Near the edges the fit misses a point that is left out of it by about 4 meV, on average.", "The bands have a gap of 0.81 eV, against a gap of 0.57 eV in r²SCAN with spin–orbit coupling.", "Within 0.3 eV of their bottom, the conduction bands have minima at a point near k = (0.62, −0.25, 0.33) (6 valleys), at a point near k = (0.67, −0.33, 0.33) (2 valleys, 0.12 eV higher), at Γ (one valley, 0.13 eV higher) and at Γ (one valley, 0.23 eV higher). Here k is in the reciprocal axes of the conventional cell. Valleys with a barrier of under 15 meV between them count as one.", "The undoped crystal's own electrons and holes change the coefficient by 10 μV/K or more up to 10¹⁸ per cm³ at 900 K, and the second set's often at heavier doping and lower temperature too. Those values hang on the gap, and on giving electrons and holes the same relaxation time.", "The undoped values hang on the gap, and the coefficient above all on the assumption that electrons and holes have the same relaxation time. At 600 K the two sets disagree even in its sign, so the bands alone don't settle it. At 600 K they hold only for a perfect crystal, since a real one's defects can outnumber so few carriers. At 300 K the gap is too wide for the sums to give them."]}, "run_times": {"this_property": ["r²SCAN single point, 2 runs (10 atoms): 6 s (4×4×4 k-mesh) and 7 s (150 k-points) on 4 vCPUs (AMD EPYC).", "r²SCAN single point with band energies (10 atoms, 81 k-points, bands at 66 k-points): 9 s on 16 vCPUs (Intel Xeon).", "r²SCAN single point with band energies, 3 runs (10 atoms, 81 k-points): from 17 s (bands at 21 k-points) to 24 s (bands at 33 k-points) on 4 vCPUs (Intel Xeon), summing to 61 s.", "r²SCAN+SOC single point with band energies, 7 runs (10 atoms, 4×4×4 k-mesh): from 23 s (bands at 19 k-points) to 4.0 min (bands at 111 k-points) on 16 vCPUs, summing to 8.9 min.", "Gaussian-process model of a hybrid's correction to the bands, 3 runs: 1 s each on 4 vCPUs (Intel Xeon), summing to 3 s.", "HSE06+SOC single point with band energies, 3 runs (10 atoms, 3×3×3 k-mesh, light settings): from 12 min (bands at 9 k-points) to 14 min (bands at 12 k-points) on 32 vCPUs (AMD EPYC), summing to 39 min.", "BoltzTraP2, band interpolation and Boltzmann transport (10 atoms, 7 bands, 242 irreducible k-points): 7 s on 4 vCPUs (Intel Xeon).", "BoltzTraP2, band interpolation and search for valleys (10 atoms, 7 bands, 242 irreducible k-points): 6 s on 4 vCPUs (Intel Xeon).", "Together these used 23 vCPU-hours."]}}